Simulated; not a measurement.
{"material": "amorphous SiO₂/largely crystalline HfO₂ with an oxide layer of 50% Nd and 50% P", "family": "dipole layers between amorphous silica and largely crystalline hafnia", "design": {"dopant": "Nd", "codopant": "P", "share": 50}, "added_cations_1e14_per_cm2": {"Nd": 3.63, "P": 3.63}, "method": "Learned potentials made this structure. NEP89 quenched the two films, and PET-MAD relaxed them, and then, with every mass set to 25 u, melted the middle of the stack at 5000 K, held it at 3200 K for 4.5 ps, cooled it to 1400 K in 9 ps and then to 100 K, and relaxed it. r²SCAN in our DFT code at 500 eV (PAW, Γ point, dipole correction) then relaxed it for up to 12 steps, towards 0.12 eV/Å. Atoms tagged 0 stayed where the potentials put them, and those tagged 2 moved as one body. The undoped stacks' and crystalline oxides' values were calculated beforehand in our DFT code, with the same PAW files. A threshold shift is the vacuum step of a blank, which is the same stack with a layer of HfO₂, less this stack's. The learned potential is poor for open 4f shells, so it melted La in place of Nd, and only the DFT relaxation tells the two apart. There Nd is trivalent, with its 4f electrons held in the core, so their levels are left out of the gap. In trials with P alone, no chain of bonds joined the silica to the hafnia in 3 of 16 cells. The shift of such a cell is that of two separate faces with the oxide between them, and not of a bonded gate stack.", "check_against_measurements": "This method missed its check: for six elements, differences between mean shifts were 0.32 V off, where 0.25 was allowed and predicting no change gives 0.44. That supports a large change's direction, and not its size. The other quantities are unchecked. No measured shift was compared for Nd. No measured shift was compared for P.", "limits": "There is no silicon channel, gate metal or fixed charge, and the layer was put at the interface by hand. The potentials have no explicit long-range electrostatics. PET-MAD's energies favour large dipoles more than r²SCAN's do, so it probably exaggerates differences between layers. The slab's free faces can set its gap. The melt's height is fixed by an assumed volume for each oxide, which the added thickness mostly repeats.", "note": "This is one small glass. Its step scatters from glass to glass by 0.6 to 1.2 V, depending on the layer, so only the mean of many is a prediction. A state's shares are as our DFT code divides it among the atoms, and another division would give other shares.", "caution": "Some of these results are doubtful; see the notes after them.", "zero_of_the_shifts": "The blank only adds HfO₂ to HfO₂, which should shift nothing, yet its vacuum step lies 0.26 ± 0.05 V from that of the stack with no layer, for an unknown cause. So the zero of these shifts is unsure by about that much, and those from the blank were mostly more negative than the measured ones.", "threshold_shift_of_all_cells_V": {"mean": -0.519, "standard_error": 0.081, "cells": 128, "mean_from_the_stack_with_no_layer": -0.254}, "r2SCAN": {"vacuum_step_hafnia_less_silica_eV": 1.099, "slab_gap_eV": 1.648, "highest_filled_state_shares": {"O": 0.94, "Si": 0.0, "Hf": 0.05, "Nd": 0.0, "P": 0.0}, "lowest_empty_state_shares": {"O": 0.51, "Si": 0.49, "Hf": 0.0, "Nd": 0.0, "P": 0.0}, "threshold_shift_V": -2.375, "largest_force_left_eV_per_angstrom": 0.168, "dopants": {"Nd": {"effective_coordination_number": 5.25, "oxygen_bond_angstrom": 2.342, "share_of_its_oxygens_on_Si": 0.16, "share_of_its_oxygens_on_Hf": 0.58}, "P": {"effective_coordination_number": 3.94, "oxygen_bond_angstrom": 1.537, "share_of_its_oxygens_on_Si": 0.19, "share_of_its_oxygens_on_Hf": 0.5}}, "Si_O_Si_bridges": 44, "oxygens_on_one_Si": 7, "O_O_bonds": 0}, "structure_from_the_learned_potentials": {"cell_angstrom": [10.5, 10.5, 30.0], "elements": "O O O O O O Si O Si Si Si O O O O O Si Si Si O O O O O O Si Si Si O O O Si O O O O Si O O O O Si O O O O Si Si O O Si Si O O Si O O O O O Si Si Si Si O O O Si O O O Si O O Hf O O Hf Hf Hf O O O Hf O O O O Hf O O O Hf O O Hf O O O O Hf O Hf O O Hf O O O O O O Hf Hf Hf O Hf Hf O O O Hf Hf O Hf O O O Hf O Hf O O O O O O O O Hf Hf O O Hf O O O O O Nd O P Nd P Nd O O O P O O O O O P O Nd O", "tags": "010001100100101110101101100111011110100001101111011100001100000110101010222211121121122122122121222111221222211122111111122211121211212121222211111111111111111111111111", "positions_angstrom": [[2.609, 7.785, 8.262], [6.509, 5.045, 11.35], [5.663, 5.964, 8.479], [4.306, 8.141, 6.314], [8.296, 1.01, 6.15], [6.992, 7.477, 12.263], [8.718, 1.89, 11.655], [8.242, 5.737, 7.474], [5.286, 4.387, 8.413], [10.124, 4.629, 11.752], [10.488, 8.053, 6.428], [6.395, 3.799, 7.403], [2.623, 3.747, 12.793], [2.153, 3.563, 5.694], [5.419, 3.411, 9.646], [1.055, 9.779, 9.561], [2.166, 5.23, 13.242], [8.825, 5.439, 5.987], [1.262, 8.213, 9.119], [3.838, 4.085, 7.751], [5.163, 0.441, 10.633], [2.883, 6.472, 12.421], [0.274, 1.742, 5.983], [7.374, 2.505, 11.001], [3.226, 9.083, 11.543], [6.728, 1.001, 6.48], [0.624, 3.317, 6.228], [0.662, 9.165, 14.448], [7.668, 6.907, 9.775], [9.478, 0.797, 10.721], [6.477, 1.127, 8.108], [5.54, 0.363, 9.136], [0.595, 5.233, 12.884], [4.897, 10.215, 13.198], [4.882, 3.036, 11.989], [6.797, 8.0, 7.498], [1.21, 3.457, 9.376], [1.538, 8.068, 5.91], [9.853, 0.628, 8.178], [2.889, 5.972, 6.238], [6.051, 10.086, 6.057], [2.175, 7.872, 11.941], [2.703, 3.524, 10.178], [4.785, 4.361, 5.334], [3.037, 1.274, 11.763], [0.283, 4.438, 10.262], [3.288, 2.896, 11.609], [0.113, 0.592, 9.569], [9.567, 6.902, 5.69], [1.041, 1.88, 9.622], [4.024, 10.475, 11.92], [7.524, 6.337, 11.312], [9.976, 4.324, 5.658], [4.895, 9.647, 8.378], [7.15, 6.618, 8.291], [6.222, 2.207, 5.497], [1.821, 10.05, 15.116], [1.353, 7.494, 10.569], [7.487, 4.775, 5.224], [0.604, 3.731, 7.782], [3.409, 4.463, 6.217], [5.507, 8.925, 7.06], [6.265, 3.812, 5.783], [6.117, 3.526, 11.096], [1.244, 8.31, 13.181], [0.049, 7.833, 8.079], [2.069, 4.566, 19.07], [2.859, 7.511, 6.678], [8.96, 5.701, 11.645], [9.984, 9.557, 6.079], [8.128, 0.993, 12.884], [9.77, 0.587, 6.571], [8.859, 3.617, 22.761], [1.866, 8.868, 22.768], [7.11, 10.282, 23.247], [3.61, 1.222, 24.776], [8.69, 4.716, 19.184], [5.26, 8.74, 20.719], [2.039, 3.44, 20.717], [5.361, 2.369, 24.349], [0.065, 10.031, 21.132], [5.675, 2.193, 18.863], [3.615, 8.913, 24.727], [0.012, 0.674, 19.453], [5.374, 4.902, 19.146], [1.863, 6.146, 22.959], [7.112, 6.472, 24.771], [0.099, 7.57, 20.68], [7.111, 5.032, 23.245], [1.862, 3.618, 22.764], [7.491, 0.916, 17.225], [5.364, 3.615, 22.763], [3.611, 10.281, 23.25], [7.131, 4.792, 21.112], [8.861, 8.866, 22.765], [7.132, 5.963, 19.317], [0.113, 6.472, 24.773], [5.36, 0.894, 22.961], [7.112, 1.223, 24.771], [0.219, 1.063, 17.376], [8.91, 3.471, 20.691], [0.088, 4.731, 21.112], [8.86, 2.369, 24.346], [3.613, 3.664, 24.721], [2.033, 7.331, 18.975], [1.864, 7.617, 24.351], [1.862, 0.896, 22.96], [0.111, 1.224, 24.774], [3.613, 6.47, 24.772], [1.632, 10.033, 18.999], [8.684, 7.429, 18.846], [3.644, 4.837, 21.106], [0.112, 10.283, 23.249], [3.612, 5.032, 23.245], [8.845, 8.544, 20.64], [3.725, 7.42, 20.757], [5.34, 3.371, 20.587], [2.111, 0.068, 17.022], [7.156, 2.262, 20.898], [6.986, 7.488, 20.702], [10.325, 8.461, 15.623], [5.362, 7.618, 24.347], [1.862, 2.369, 24.349], [0.111, 8.914, 24.724], [3.558, 5.986, 19.231], [3.621, 9.907, 21.121], [3.199, 1.57, 16.954], [8.861, 0.893, 22.959], [1.932, 8.63, 20.564], [5.36, 8.866, 22.762], [7.123, 0.903, 19.387], [7.031, 10.059, 21.055], [5.362, 6.144, 22.956], [0.349, 2.268, 20.556], [7.109, 8.915, 24.721], [3.755, 9.21, 17.242], [7.112, 3.666, 24.723], [3.625, 2.322, 20.62], [0.109, 3.665, 24.72], [0.111, 5.033, 23.246], [8.862, 7.618, 24.35], [8.862, 6.145, 22.959], [8.88, 2.083, 19.019], [8.981, 2.258, 16.932], [4.519, 4.194, 15.574], [8.844, 9.983, 19.133], [7.349, 3.514, 16.281], [3.417, 5.869, 17.093], [6.117, 8.733, 16.564], [0.171, 5.953, 18.852], [5.165, 7.51, 18.585], [8.085, 4.929, 16.152], [5.907, 8.248, 14.043], [8.8, 0.324, 14.114], [8.512, 8.836, 16.964], [4.568, 6.66, 14.985], [7.455, 5.905, 17.182], [10.102, 10.169, 13.596], [5.127, 8.808, 17.719], [8.063, 5.561, 14.808], [9.638, 3.11, 12.154], [2.43, 5.406, 14.832], [9.501, 4.355, 16.639], [7.843, 9.8, 14.676], [3.803, 5.528, 15.672], [5.663, 9.817, 18.813], [5.28, 2.276, 16.623], [9.179, 1.43, 15.076]]}, "structure_after_r2SCAN": {"cell_angstrom": [10.5, 10.5, 30.0], "elements": "O O O O O O Si O Si Si Si O O O O O Si Si Si O O O O O O Si Si Si O O O Si O O O O Si O O O O Si O O O O Si Si O O Si Si O O Si O O O O O Si Si Si Si O O O Si O O O Si O O Hf O O Hf Hf Hf O O O Hf O O O O Hf O O O Hf O O Hf O O O O Hf O Hf O O Hf O O O O O O Hf Hf Hf O Hf Hf O O O Hf Hf O Hf O O O Hf O Hf O O O O O O O O Hf Hf O O Hf O O O O O Nd O P Nd P Nd O O O P O O O O O P O Nd O", "tags": "010001100100101110101101100111011110100001101111011100001100000110101010222211121121122122122121222111221222211122111111122211121211212121222211111111111111111111111111", "positions_angstrom": [[2.609, 7.785, 8.262], [6.555, 5.121, 11.328], [5.663, 5.964, 8.479], [4.306, 8.141, 6.314], [8.296, 1.01, 6.15], [7.073, 7.624, 12.128], [8.767, 1.987, 11.589], [8.242, 5.737, 7.474], [5.286, 4.387, 8.413], [10.168, 4.679, 11.731], [10.488, 8.053, 6.428], [6.395, 3.799, 7.403], [2.717, 3.82, 12.845], [2.153, 3.563, 5.694], [5.426, 3.453, 9.663], [1.094, 9.803, 9.493], [2.216, 5.315, 13.221], [8.825, 5.439, 5.987], [1.262, 8.223, 9.124], [3.838, 4.085, 7.751], [5.174, 0.451, 10.632], [2.894, 6.512, 12.323], [0.274, 1.742, 5.983], [7.449, 2.614, 10.899], [3.202, 9.154, 11.5], [6.728, 1.001, 6.48], [0.624, 3.317, 6.228], [0.744, 9.382, 14.38], [7.732, 6.917, 9.728], [9.586, 0.93, 10.674], [6.477, 1.127, 8.108], [5.538, 0.361, 9.144], [0.648, 5.268, 12.848], [5.042, 10.083, 13.15], [4.969, 3.09, 12.014], [6.797, 8.0, 7.498], [1.281, 3.456, 9.384], [1.538, 8.068, 5.91], [9.853, 0.628, 8.178], [2.889, 5.972, 6.238], [6.051, 10.086, 6.057], [2.189, 7.934, 11.944], [2.744, 3.529, 10.238], [4.785, 4.361, 5.334], [3.138, 1.308, 11.872], [0.32, 4.418, 10.243], [3.363, 2.925, 11.683], [0.185, 0.629, 9.529], [9.567, 6.902, 5.69], [1.192, 1.856, 9.48], [4.083, 10.46, 11.975], [7.582, 6.406, 11.288], [9.976, 4.324, 5.658], [4.895, 9.647, 8.378], [7.15, 6.618, 8.291], [6.222, 2.207, 5.497], [1.908, 10.344, 14.904], [1.323, 7.549, 10.582], [7.487, 4.775, 5.224], [0.604, 3.731, 7.782], [3.409, 4.463, 6.217], [5.507, 8.925, 7.06], [6.265, 3.812, 5.783], [6.172, 3.598, 11.092], [1.286, 8.379, 13.201], [0.049, 7.833, 8.079], [2.064, 5.118, 18.909], [2.859, 7.511, 6.678], [9.019, 5.759, 11.602], [9.984, 9.557, 6.079], [8.138, 1.066, 12.764], [9.77, 0.587, 6.571], [8.905, 4.152, 22.589], [1.912, 9.403, 22.596], [7.155, 10.816, 23.074], [3.655, 1.757, 24.603], [8.758, 5.244, 19.008], [5.294, 9.237, 20.564], [2.07, 3.977, 20.551], [5.407, 2.904, 24.177], [0.148, 10.585, 20.95], [5.72, 2.69, 18.719], [3.66, 9.448, 24.554], [0.089, 1.193, 19.27], [5.374, 5.404, 19.029], [1.908, 6.681, 22.786], [7.158, 7.007, 24.598], [0.093, 8.127, 20.515], [7.156, 5.566, 23.073], [1.907, 4.153, 22.592], [7.504, 1.352, 17.043], [5.41, 4.15, 22.59], [3.656, 10.816, 23.078], [7.182, 5.311, 20.928], [8.906, 9.4, 22.592], [7.156, 6.436, 19.136], [0.158, 7.007, 24.601], [5.405, 1.429, 22.789], [7.157, 1.758, 24.599], [0.204, 1.415, 17.145], [8.96, 3.995, 20.505], [0.129, 5.28, 20.935], [8.906, 2.904, 24.174], [3.658, 4.198, 24.548], [2.07, 7.891, 18.832], [1.909, 8.152, 24.178], [1.907, 1.43, 22.788], [0.156, 1.758, 24.601], [3.659, 7.005, 24.599], [1.722, 10.577, 18.82], [8.665, 7.941, 18.59], [3.661, 5.36, 20.947], [0.157, 10.817, 23.077], [3.657, 5.566, 23.073], [8.831, 9.064, 20.484], [3.757, 7.943, 20.628], [5.364, 3.887, 20.44], [2.164, 0.448, 16.808], [7.231, 2.781, 20.727], [7.03, 8.0, 20.528], [10.414, 8.837, 15.637], [5.408, 8.153, 24.174], [1.907, 2.903, 24.176], [0.156, 9.449, 24.552], [3.568, 6.506, 19.095], [3.678, 10.439, 20.926], [3.209, 1.954, 16.623], [8.907, 1.428, 22.786], [1.992, 9.191, 20.406], [5.405, 9.401, 22.59], [7.184, 1.42, 19.245], [7.081, 10.579, 20.887], [5.408, 6.678, 22.784], [0.384, 2.818, 20.334], [7.154, 9.449, 24.549], [3.896, 9.69, 17.028], [7.157, 4.2, 24.551], [3.65, 2.856, 20.424], [0.154, 4.2, 24.548], [0.157, 5.568, 23.074], [8.908, 8.153, 24.178], [8.908, 6.68, 22.787], [8.924, 2.604, 18.775], [9.018, 2.663, 16.696], [4.569, 4.594, 15.595], [8.901, 10.52, 19.007], [7.336, 3.8, 15.826], [3.442, 6.393, 16.96], [6.277, 9.069, 16.468], [0.187, 6.534, 18.852], [5.191, 7.991, 18.464], [7.942, 5.273, 15.938], [6.232, 8.23, 14.098], [8.876, 0.459, 13.989], [8.614, 9.508, 16.902], [4.518, 6.969, 14.76], [7.233, 6.052, 17.055], [10.167, 10.31, 13.441], [5.235, 9.255, 17.566], [7.861, 6.116, 14.689], [9.67, 3.18, 12.162], [2.437, 5.613, 14.791], [9.383, 4.759, 16.375], [7.952, 9.928, 14.587], [3.812, 5.902, 15.59], [5.765, 10.293, 18.627], [5.32, 2.698, 16.544], [9.228, 1.596, 14.914]]}, "notes_on_the_results": {"known_limit": "Where our DFT code holds a lanthanide's 4f shell in the core, it uses pslibrary's PAW files with an added f projector. That projector was set by agreement with VASP, so a repeat in VASP isn't wholly independent. "}, "run_times": ["melt and quench of 2 cells with the learned potential PET-MAD, 64 runs (168 atoms): 2,090 to 5,038 s each on 4 vCPUs (AMD EPYC, Intel Xeon).", "r²SCAN relaxation in our DFT code, 128 runs (168 atoms): 156 to 801 s each on 16 vCPUs (AMD EPYC, Intel Xeon).", "HSE06 single point in our DFT code, 4 runs (168 atoms): 459 to 855 s each on 16 vCPUs (AMD EPYC, Intel Xeon)."]}